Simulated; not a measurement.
{"series": "decomposition of an adsorbed fragment, as the face changes (reaction: NH₂* → NH* + H*; crystal: GaN; cover of the other sites: none; other atom's group: H; at two bonded surface atoms (Ga–NH₂ and N–H))", "what_changes": "the face", "about": "These values are gathered from the members' own records, and the series may have further members that aren't given here. A pair of members is compared in the methods that have both. The methods disagree on it if two put it in opposite orders, each by more than any stated margin, and it's otherwise too close to tell if one is within that margin. Signs are counted likewise. A percentage is null where the mean size is within the margin. Agreement between methods doesn't show that they're right.", "quantities": [{"quantity": "the barrier from the lowest earlier minimum on the surface to the saddle, in eV", "methods_and_checks": ["Plane-wave PAW DFT on slabs in the DFT code, with no zero-point terms. A learned potential proposed the structures, r²SCAN+rVV10 converged them, and any other method is a single point on those. This sort of step missed our check against measurements. Against a barrier that we estimated from the measured lifetime of SiH₃ on Si(001) and an assumed prefactor, with zero-point terms added and the lowest of our mechanisms, r²SCAN+rVV10 was 0.34 eV too low (36% of its size). On the same structures the error was 0.34 eV (37%) in HSE06-D3(BJ), 0.53 eV (56%) in rev-vdW-DF2, 0.40 eV (43%) in RPBE. RPBE has no dispersion term, so can put a state that dispersion binds, as it does a large adsorbed molecule, far too high. The methods' agreement is therefore also counted without it."], "members": [{"member": "(10-10)", "note": "Its own record lists a doubt.", "r²SCAN+rVV10": 1.52, "HSE06-D3(BJ)": 1.55, "rev-vdW-DF2": 1.45, "RPBE": 1.52, "ωB97M-V": 1.69}, {"member": "(11-20)", "r²SCAN+rVV10": 1.74, "HSE06-D3(BJ)": 1.8, "rev-vdW-DF2": 1.6, "RPBE": 1.71, "ωB97M-V": 1.94}], "agreement": {"margin": 0.03, "all methods but RPBE": {"on_each_member's_sign": {"agree": 2, "disagree": 0}, "on_each_pair's_order": {"agree": 1, "disagree": 0}}, "all methods": {"on_each_member's_sign": {"agree": 2, "disagree": 0}, "on_each_pair's_order": {"agree": 1, "disagree": 0}}, "HSE06-D3(BJ) against r²SCAN+rVV10": {"on_each_member's_sign": {"agree": 2, "disagree": 0}, "on_each_pair's_order": {"agree": 1, "disagree": 0}, "mean_difference": 0.045, "mean_absolute_difference_as_percent_of_the_mean_size": 2.8, "mean_absolute_difference_in_changes_between_members_as_percent_of_their_mean_size": 13.6}, "rev-vdW-DF2 against r²SCAN+rVV10": {"on_each_member's_sign": {"agree": 2, "disagree": 0}, "on_each_pair's_order": {"agree": 1, "disagree": 0}, "mean_difference": -0.105, "mean_absolute_difference_as_percent_of_the_mean_size": 6.4, "mean_absolute_difference_in_changes_between_members_as_percent_of_their_mean_size": 31.8}, "ωB97M-V against r²SCAN+rVV10": {"on_each_member's_sign": {"agree": 2, "disagree": 0}, "on_each_pair's_order": {"agree": 1, "disagree": 0}, "mean_difference": 0.185, "mean_absolute_difference_as_percent_of_the_mean_size": 11.3, "mean_absolute_difference_in_changes_between_members_as_percent_of_their_mean_size": 13.6}, "RPBE against r²SCAN+rVV10": {"on_each_member's_sign": {"agree": 2, "disagree": 0}, "on_each_pair's_order": {"agree": 1, "disagree": 0}, "mean_difference": -0.015, "mean_absolute_difference_as_percent_of_the_mean_size": 0.9, "mean_absolute_difference_in_changes_between_members_as_percent_of_their_mean_size": 13.6}}}, {"quantity": "the largest rise on the whole way from the reactants to the products, any desorption included, in eV", "methods_and_checks": ["Plane-wave PAW DFT on slabs in the DFT code, with no zero-point terms. A learned potential proposed the structures, r²SCAN+rVV10 converged them, and any other method is a single point on those. This sort of step missed our check against measurements. Against a barrier that we estimated from the measured lifetime of SiH₃ on Si(001) and an assumed prefactor, with zero-point terms added and the lowest of our mechanisms, r²SCAN+rVV10 was 0.34 eV too low (36% of its size). On the same structures the error was 0.34 eV (37%) in HSE06-D3(BJ), 0.53 eV (56%) in rev-vdW-DF2, 0.40 eV (43%) in RPBE. RPBE has no dispersion term, so can put a state that dispersion binds, as it does a large adsorbed molecule, far too high. The methods' agreement is therefore also counted without it."], "members": [{"member": "(10-10)", "note": "Its own record lists a doubt.", "r²SCAN+rVV10": 1.52, "HSE06-D3(BJ)": 1.55, "rev-vdW-DF2": 1.45, "RPBE": 1.52, "ωB97M-V": 1.69}, {"member": "(11-20)", "r²SCAN+rVV10": 1.74, "HSE06-D3(BJ)": 1.8, "rev-vdW-DF2": 1.6, "RPBE": 1.71, "ωB97M-V": 1.94}], "agreement": {"margin": 0.03, "all methods but RPBE": {"on_each_member's_sign": {"agree": 2, "disagree": 0}, "on_each_pair's_order": {"agree": 1, "disagree": 0}}, "all methods": {"on_each_member's_sign": {"agree": 2, "disagree": 0}, "on_each_pair's_order": {"agree": 1, "disagree": 0}}, "HSE06-D3(BJ) against r²SCAN+rVV10": {"on_each_member's_sign": {"agree": 2, "disagree": 0}, "on_each_pair's_order": {"agree": 1, "disagree": 0}, "mean_difference": 0.045, "mean_absolute_difference_as_percent_of_the_mean_size": 2.8, "mean_absolute_difference_in_changes_between_members_as_percent_of_their_mean_size": 13.6}, "rev-vdW-DF2 against r²SCAN+rVV10": {"on_each_member's_sign": {"agree": 2, "disagree": 0}, "on_each_pair's_order": {"agree": 1, "disagree": 0}, "mean_difference": -0.105, "mean_absolute_difference_as_percent_of_the_mean_size": 6.4, "mean_absolute_difference_in_changes_between_members_as_percent_of_their_mean_size": 31.8}, "ωB97M-V against r²SCAN+rVV10": {"on_each_member's_sign": {"agree": 2, "disagree": 0}, "on_each_pair's_order": {"agree": 1, "disagree": 0}, "mean_difference": 0.185, "mean_absolute_difference_as_percent_of_the_mean_size": 11.3, "mean_absolute_difference_in_changes_between_members_as_percent_of_their_mean_size": 13.6}, "RPBE against r²SCAN+rVV10": {"on_each_member's_sign": {"agree": 2, "disagree": 0}, "on_each_pair's_order": {"agree": 1, "disagree": 0}, "mean_difference": -0.015, "mean_absolute_difference_as_percent_of_the_mean_size": 0.9, "mean_absolute_difference_in_changes_between_members_as_percent_of_their_mean_size": 13.6}}}, {"quantity": "the reaction energy, in eV", "methods_and_checks": ["Plane-wave PAW DFT on slabs in the DFT code, with no zero-point terms. A learned potential proposed the structures, r²SCAN+rVV10 converged them, and any other method is a single point on those. This sort of step missed our check against measurements. Against a barrier that we estimated from the measured lifetime of SiH₃ on Si(001) and an assumed prefactor, with zero-point terms added and the lowest of our mechanisms, r²SCAN+rVV10 was 0.34 eV too low (36% of its size). On the same structures the error was 0.34 eV (37%) in HSE06-D3(BJ), 0.53 eV (56%) in rev-vdW-DF2, 0.40 eV (43%) in RPBE. RPBE has no dispersion term, so can put a state that dispersion binds, as it does a large adsorbed molecule, far too high. The methods' agreement is therefore also counted without it."], "members": [{"member": "(10-10)", "note": "Its own record lists a doubt.", "r²SCAN+rVV10": 0.39, "HSE06-D3(BJ)": 0.39, "rev-vdW-DF2": 0.36, "RPBE": 0.37, "ωB97M-V": 0.4}, {"member": "(11-20)", "r²SCAN+rVV10": 1.48, "HSE06-D3(BJ)": 1.56, "rev-vdW-DF2": 1.39, "RPBE": 1.34, "ωB97M-V": 1.56}], "agreement": {"margin": 0.03, "all methods but RPBE": {"on_each_member's_sign": {"agree": 2, "disagree": 0}, "on_each_pair's_order": {"agree": 1, "disagree": 0}}, "all methods": {"on_each_member's_sign": {"agree": 2, "disagree": 0}, "on_each_pair's_order": {"agree": 1, "disagree": 0}}, "HSE06-D3(BJ) against r²SCAN+rVV10": {"on_each_member's_sign": {"agree": 2, "disagree": 0}, "on_each_pair's_order": {"agree": 1, "disagree": 0}, "mean_difference": 0.04, "mean_absolute_difference_as_percent_of_the_mean_size": 4.3, "mean_absolute_difference_in_changes_between_members_as_percent_of_their_mean_size": 7.3}, "rev-vdW-DF2 against r²SCAN+rVV10": {"on_each_member's_sign": {"agree": 2, "disagree": 0}, "on_each_pair's_order": {"agree": 1, "disagree": 0}, "mean_difference": -0.06, "mean_absolute_difference_as_percent_of_the_mean_size": 6.4, "mean_absolute_difference_in_changes_between_members_as_percent_of_their_mean_size": 5.5}, "ωB97M-V against r²SCAN+rVV10": {"on_each_member's_sign": {"agree": 2, "disagree": 0}, "on_each_pair's_order": {"agree": 1, "disagree": 0}, "mean_difference": 0.045, "mean_absolute_difference_as_percent_of_the_mean_size": 4.8, "mean_absolute_difference_in_changes_between_members_as_percent_of_their_mean_size": 6.4}, "RPBE against r²SCAN+rVV10": {"on_each_member's_sign": {"agree": 2, "disagree": 0}, "on_each_pair's_order": {"agree": 1, "disagree": 0}, "mean_difference": -0.08, "mean_absolute_difference_as_percent_of_the_mean_size": 8.6, "mean_absolute_difference_in_changes_between_members_as_percent_of_their_mean_size": 11.0}}}]}